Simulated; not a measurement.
{"formula": "Sr2CrSbO6", "space_group": "I4/m", "property": "Bader charges", "method": {"name": "r²SCAN+U (U = 1 eV on Cr), with Bader's analysis of the density", "program": "our DFT code", "known_error": "In our tests on over 100 crystals, our DFT code's and VASP's mean charges of an element differed by 0.01 e in the median, and by about 0.3 e at most, in perchlorates, where our DFT code's match a calculation with all the electrons."}, "notes": ["A Bader charge is not an oxidation state: in a salt it's usually smaller, and in an alloy it also counts how the atoms share the space.", "Our own script averages the atoms' charges, and gives any maximum of the density on a bond between two like atoms of a non-metal or metalloid to those atoms.", "The values leave out spin–orbit coupling.", "The remaining notes are on the crystal's structure and ground state.", "In our tests on oxides, the gap in r²SCAN with a U missed measured ones by 0.5 eV on average, and was about as often too wide as too narrow.", "r²SCAN+U can choose the wrong magnetic order, or give one to a crystal that really has none."], "values": {"mean_charges_e": {"Sr": 1.63, "Cr": 1.92, "Sb": 3.09, "O": -1.38}, "mean_basin_volumes_Å3": {"Sr": 15.5, "Cr": 7.6, "Sb": 8.4, "O": 12.6}}, "structure": {"cell": {"a": 5.545, "c": 7.963}, "sites": [["Sr", "4d", 0, 0.5, 0.25], ["Cr", "2a", 0, 0, 0], ["Sb", "2b", 0, 0, 0.5], ["O", "4e", 0, 0, 0.2514], ["O", "8h", 0.2138, 0.289, 0]], "relaxed_in": "r²SCAN+U (U = 1 eV on Cr)", "starting_structure": "a calculated one from the Materials Project"}, "ground_state": {"method": "r²SCAN+U", "program": "our DFT code", "energy_above_hull_meV_per_atom": 0, "magnetic_order": "antiferromagnetic"}, "run_times": {"this_property": ["Our DFT code, r²SCAN+U single point with Bader charges (20 atoms, 150 k-points, spin-polarised): 28 s on 16 vCPUs (AMD EPYC)."]}}